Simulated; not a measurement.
{"formula": "CaSn5", "space_group": "P6/mmm", "property": "optical response and colour of a metal", "method": {"name": "r²SCAN", "program": "dft", "known_error": "In our tests on 21 metals, its reflectance near 633 nm missed the measured one by 4 percentage points in the median, but by 19 to 28 in copper, TiN and AuAl₂, and in an earlier test by 38 in VN."}, "notes": ["The spectrum is that of independent particles, without local fields or spin–orbit coupling. The free electrons' damping isn't calculated, but taken as 0.1 eV. The transitions between bands are smeared by 0.1 eV, and their lifetimes, which would smooth peaks and dips, are left out.", "A reflectance is a flat surface's at normal incidence, and the colour is that of its mirror reflection in daylight. They and ε are means over polarisations. The film is free-standing and has that mean ε, and the sunlight is AM1.5G. The sphere is far smaller than the wavelength, and a value for a range is a mean over photon energy.", "The lowest plasmon is taken as the first energy at which ε₁ rises through zero with an ε₂ under 2, or under 5 if that zero is sharp. The strongest peak of energy loss can lie far higher. Over 8 eV ε₁ often grazes zero, so the plasmon can be many eV wide, and another zero could have counted. Its energy hasn't been tested against measurement.", "The remaining notes are on the crystal's structure and ground state.", "r²SCAN puts grey tin, the reference for Sn, about 0.1 eV per atom too far below white tin, the metal (against the real difference in Mehl et al., arXiv:2010.07168). So a metal's formation energy can be about 0.1 eV too high for each Sn atom, as our fit to measured intermetallics also finds, with a wide scatter. That changes its energy above the hull only where elemental Sn is a competing phase."], "values": {"unscreened_plasma_energy_of_free_electrons_eV": 6.98, "least_unscreened_plasma_energy_over_polarisations_eV": 5.35, "polarisation_of_plasmon_and_onset": "across c", "lowest_plasmon_eV": 13.02, "interband_onset_eV": null, "reflectance_percent": {"450 nm": 78, "550 nm": 80, "633 nm": 80, "650 nm": 80}, "permittivity_at_633_nm": {"ε1": -29, "ε2": 26}, "interband_ε2": {"0.5 eV": 106, "0.75 eV": 72, "1 eV": 62, "1.25 eV": 64, "1.5 eV": 50, "2 eV": 24, "3 eV": 9.3, "5 eV": 3.5}, "plasmonic_quality_−ε1/ε2_at_633_nm": 1.1, "colour_CIELAB": {"L*": 92, "a*": 0, "b*": 1, "C*": 1}, "sunlight_absorbed_by_an_opaque_piece_percent": 20, "daylight_through_a_10_nm_film_percent": 14, "width_of_hyperbolic_range_eV": 0.0, "absorption_of_a_small_sphere_in_water_um2_per_um3": {"400 to 700 nm": 8.0, "700 to 1350 nm": 1.9}, "mean_interband_ε2_from_800_to_2500_nm": 68}, "structure": {"cell": {"a": 5.406, "c": 6.462}, "sites": [["Ca", "1a", 0, 0, 0], ["Sn", "1b", 0, 0, 0.5], ["Sn", "4h", "1/3", "2/3", 0.2655]], "relaxed_in": "r²SCAN", "starting_structure": "a calculated one from the Alexandria database"}, "ground_state": {"method": "r²SCAN", "program": "dft", "energy_above_hull_meV_per_atom": 123, "magnetic_order": "none"}, "notes_on_the_results": {"notes": ["The free electrons' plasma energy is 6.98 eV (7.7 across c and 5.4 along c). The plasmon is given for light polarised across c, where the crystal conducts best. With the transitions between bands, the lowest plasmon lies at 13.02 eV, where that polarisation's ε₁ rises through zero and ε₂, with the free electrons' part, is 0.16.", "For light polarised across c, the ε₂ of the transitions between bands is already over 1 at 0.3 eV, the lowest energy that is looked at, so no onset is given. A clear window, in which it stays under 1 just above the plasmon, is looked for only where the plasmon lies under 5 eV.", "At 633 nm, depending on the polarisation, it reflects 81% across c and 77% along c, a contrast of 4 points.", "The absorption of a small sphere of it in water has no strong, clear peak between 0.5 and 5 eV, but rises to 82 μm² per μm³ by 5 eV. The sphere's plasmon needs ε₁ near −3.5 and a small ε₂.", "From 1.00 eV to 1.24 eV, ε₁ is negative for one polarisation and positive for another. But to count as hyperbolic it has to be larger in size than ε₂ in both, and no such range is 0.05 eV wide. Within that stretch it comes nearest at 1.12 eV, where ε is −51 + 66i across c and 15 + 64i along c."]}, "run_times": {"this_property": ["r²SCAN single point with independent-particle optics (6 atoms, 448 k-points, 93 bands, k·p interpolation between the k-points): 68 s on 4 vCPUs (AMD EPYC)."]}}